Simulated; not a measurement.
{"formula": "BiPdF6", "space_group": "Fm-3m", "property": "a calculation that gave no result", "of": {"calculation": "magnetocrystalline anisotropy", "settings": {"functional": "r2SCAN", "self-consistent": false}}, "method": {"name": "magnetocrystalline anisotropy, for the crystal as relaxed in r²SCAN", "program": "dft"}, "notes": ["The remaining notes are on the crystal's structure and ground state.", "Without a U, r²SCAN can turn an insulating oxide or halide with moments into a metal.", "r²SCAN can give a metal moments that are too large, or that the real one lacks, and can choose the wrong order."], "caution": "The crystal's structure or ground state is in some doubt; see the notes after the results.", "structure": {"cell": {"a": 8.494}, "sites": [["Bi", "4a", 0, 0, 0], ["Pd", "4b", 0.5, 0.5, 0.5], ["F", "24e", 0.2604, 0, 0]], "relaxed_in": "r²SCAN", "starting_structure": "a calculated one from the Alexandria database"}, "ground_state": {"method": "r²SCAN", "program": "dft", "energy_above_hull_meV_per_atom": 95, "magnetic_order": "ferromagnetic"}, "notes_on_the_results": {"notes": ["No orbital moments are given, since the spins' response to spin–orbit coupling could not be solved. By its cubic symmetry the crystal has no anisotropy of second order.", "The remaining notes are on the crystal's structure and ground state.", "A distortion to a lower symmetry strains the crystal by up to 0.4% and shifts atoms by up to 0.02 Å, which is averaged out in the structure that is given."]}, "run_times": {"this_calculation": ["r²SCAN single point with force-theorem magnetic anisotropy, stopped by an error (8 atoms, 7×7×7 k-mesh, spin-polarised): 24 s on 16 vCPUs (AMD EPYC)."]}}